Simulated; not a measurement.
{"formula": "Ba4AgAuO6", "space_group": "Cmcm", "property": "point defect", "of": {"defect": "F on O's site", "site": ["O", "8g", 0.1598, 0.4022, 0.25]}, "method": {"name": "r²SCAN supercell at one k-point, searched from several starting structures in PBEsol, relaxed in VASP, given its energies by single points in our DFT code, corrected for its size, and set against HSE06's band edges", "program": "VASP 6.6.1 for the supercells' structures, with our DFT code for their energies, our DFT code for the band edges and the permittivity, and pydefect 0.10.1 for the correction", "known_error": "Twenty donors' levels were 0.15 eV from measured ones on average, but the seven deeper than 0.1 eV were 0.4 off and the worst 1.4; formation energies were 0.5 eV off for Schottky and Frenkel pairs, nearly all in halides, and a like calculation of neutral oxygen vacancies was 0.8 eV off. All those tests but the oxygen vacancies' had VASP's energies for the supercells, and not our DFT code's. The cells weren't relaxed again in our DFT code, which would usually change the energies only slightly."}, "notes": ["Charges from +1 to −1 were calculated, in a supercell of 72 atoms whose images lie 10.9 Å apart. There, at one mean-value k-point, away from Γ, VASP relaxed twelve defect structures with PBEsol, and then, with r²SCAN, the best at each charge that the defect held. A relaxation stops, often at its first step in the second functional, once it is predicted to gain under 4 meV more in the first or 8 meV in the second, and that gain is counted. One that runs out of steps may have up to 50 meV left. The size correction (after Kumagai and Oba) uses a static permittivity of 12 to 20 by axis. Of three sites it is on the one that is lowest at a charge of +1, by 0.62 and 0.70 eV in PBEsol. Its other charges were started only there, and on another site its levels may differ.", "The remaining notes are on the crystal's structure and ground state.", "r²SCAN puts Cu's and Ag's filled d levels too high, so such a compound's gap is typically 0.8 to 1.5 eV too narrow, and can close."], "caution": "Some of these results are doubtful; see the notes after them.", "structure": {"cell": {"a": 13.258, "b": 5.807, "c": 11.431}, "sites": [["Ag", "4c", 0, 0.4052, 0.25], ["Ba", "8e", 0.3536, 0, 0], ["Ba", "8g", 0.1457, 0.9338, 0.25], ["Au", "4a", 0, 0, 0], ["O", "8e", 0.1538, 0, 0], ["O", "8f", 0, 0.27, 0.6089], ["O", "8g", 0.1598, 0.4022, 0.25]], "relaxed_in": "r²SCAN", "starting_structure": "a measured one from the Crystallography Open Database"}, "values": {"host_band_gap_eV": 3.06, "stable_charges": [1, 0], "further_charges_may_be_stable": true, "transition_levels": [{"charges": "+1/0", "above_valence_band_eV": null, "below_conduction_band_eV": null}], "formation_energy_with_fermi_level_at_valence_band_top_eV": {"+1": -0.24, "0": null}, "formation_energy_with_fermi_level_in_mid_gap_eV": 1.29, "growth_for_these_energies": {"favours_the_defect": "most", "chemical_potentials_from_elements_at_0_K_eV": {"F": -4.09, "O": -1.25}, "in_equilibrium_with": ["solid Ba₉Au₂O₁₂ from the Materials Project", "solid Ag₃Au from the Materials Project", "solid BaF₂ from the Materials Project"]}, "unpaired_electrons": {"+1": 0, "0": 1}}, "ground_state": {"method": "r²SCAN", "program": "our DFT code", "energy_above_hull_meV_per_atom": 0, "magnetic_order": "none"}, "notes_on_the_results": {"notes": ["Aligned by the mean electrostatic potential, HSE06's valence-band top lies 0.54 eV below r²SCAN's, and its conduction-band bottom 0.34 eV above r²SCAN's, whose gap is 2.18 eV with the supercell's settings. These values leave out spin–orbit coupling, which hardly changes the ground state's gap. Unless it is said below, a deep level stays put while those edges move, so its depth changes by that edge's shift.", "The formation energies and levels are from single points in our DFT code with r²SCAN, at the same k-point, on the structures that VASP relaxed: the perfect cell's and the defect's at charges of +1, 0 and −1, and also as the trapped electron distorts it. The elements' energies are our DFT code's too, as the chemical potentials are. The structures, the spins, the orbitals that decide which states count and the relaxation that follows a capture are VASP's. So are r²SCAN's own gap and band edges above.", "It isn't known whether the defect can turn negative.", "At a charge of +1, it has 1 Ag at 2.22 Å and 5 Ba at 2.64 to 3.13 Å, where O had 1 Ag at 2.12 Å and 5 Ba at 2.58 to 3.09 Å. At a charge of 0 the defect has the localised electron. 38% of its orbital is on one Au, with 40% in all on three O nearby. The Au's 4 bonds to O, of 2.00 to 2.04 Å, lengthen by between 0.05 and 0.21 Å.", "The following capture's numbers are only for information, and aren't settled, since the energy of one of its two charges isn't. At a charge of 0 the defect can capture a hole from the valence-band top, which frees 2.01 eV. The atoms then move, by 2.9 amu^½ Å in mass-weighted distance, and give 0.89 eV to phonons, so the emission peaks at 1.12 eV. Of that relaxation, 0.18 eV is the correction for the cell's size, mostly for the ions' polarisation beyond it. The motion and its forces are only those within the cell. By the forces that set off that motion, the phonons' mean energy is 46 meV, and so the Huang–Rhys factor is 19. That makes the band 0.47 eV wide at half its height in the cold, and 0.56 eV at 300 K. The two states' parabolas cross 0.35 eV up, which is the classical barrier to capture without light. Any error in HSE06's gap passes into these energies.", "At a charge of −1 the extra electrons spread widely from each of the search's usual starting structures that settled in PBEsol, whose conduction band lies too low. So three distorted starting structures were relaxed again at a k-point where that band lies 0.15 eV higher. None gave a settled structure with those electrons localised in the gap. A DX centre isn't ruled out.", "At a charge of 0 the electron is loosely trapped. In our tests such ones came out up to 1.1 eV deeper than in HSE06, so that charge's energy and levels aren't settled.", "These numbers aren't settled, and are only for information. With the Fermi level at the valence-band top, the formation energy came out at 1.77 eV at a charge of 0. A localised carrier's energy is from an orbital of the distorted cell without it, and moves with its band edge from r²SCAN to HSE06. Counted from the valence-band top, the runs put the level (+1/0) at 2.01 eV.", "F₂ and O₂ are taken as no richer than at 1000 K and 1 bar, and all else is at 0 K. With the Fermi level less than 0.24 eV above the valence-band top its energy is below zero, so it would form until it had pushed the Fermi level back.", "Only the nearest neighbours are listed, so longer bonds may be left out. HSE06 often makes so wide a gap too narrow, by a few tenths of an eV or, in the widest, by over 2 eV, so levels may lie further from one edge or both than is given, and one just inside the true gap may be missed. The edges' error also passes into the formation energies of charged states, and of those with a shallow or localised carrier."]}, "run_times": {"this_property": ["Our DFT code, r²SCAN single point (24 atoms, 24 k-points): 23 s on 4 vCPUs (AMD EPYC).", "Our DFT code, HSE06 single point with band energies (24 atoms, 24 k-points, bands at 5 k-points): 4.9 min on 16 vCPUs (AMD EPYC).", "Our DFT code, r²SCAN single point with band energies (24 atoms, 75 k-points, bands at 4 k-points): 11 s on 16 vCPUs (AMD EPYC).", "Our DFT code, r²SCAN DFPT Γ-point phonons, permittivity and Born charges with their ground state (24 atoms, 40 k-points, further k-points of its own for the field's response): 8.4 min on 16 vCPUs (Intel Xeon).", "pydefect, finite-size charge corrections, 18 runs: 2 to 4 s each on 4 vCPUs (AMD EPYC), summing to 50 s.", "Our DFT code, r²SCAN single point, 5 runs (72 atoms, 1 k-point): from 29 s to 2.6 min (spin-polarised) on 4 vCPUs (Intel Xeon), summing to 8.2 min.", "Our DFT code, r²SCAN single point with band energies (24 atoms, 75 k-points, bands at 13 k-points): 87 s on 4 vCPUs (Intel Xeon).", "Its runs, timed or not, include those on the perfect crystal, and any on an element, but not those behind its hull of competing phases."]}}